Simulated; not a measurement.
{"formula": "Pr3Al4AmO12", "space_group": "C2", "property": "refractive index and optical absorption", "method": {"name": "r²SCAN by independent particles, moved to HSE06's gap, without excitons, local fields, phonons or spin–orbit coupling", "program": "our DFT code", "known_error": "We have no test on magnets or with 4f electrons held in the core, and in our tests on 54 other crystals with direct gaps over 1.2 eV, it missed the refractive index measured below the gap by 3% on average."}, "notes": ["Spin–orbit coupling, which is left out, splits a partly filled f shell, and may change the gap and this spectrum markedly.", "The onsets share the error of HSE06's gap. We have no test on such magnets, and in our tests on four magnetic dioxides of actinides HSE06 missed the measured gap by 0.3 eV on average.", "Coordinates of k are in the reciprocal axes of the conventional cell.", "The remaining notes are on the crystal's structure and ground state.", "Nearly all the compounds of Am from which the hull is built are copies of like elements' compounds, so a missing competing phase is likelier than usual.", "Pr is calculated as trivalent, with its 4f electrons held in the core, so their moment and levels are left out. Its PAW file is pslibrary's, regenerated with an added f projector that was set by agreement with VASP.", "Pr's filled 4f level can really lie above the anions' bands, and narrow the gap greatly.", "A partly filled 5f shell has several states in r²SCAN, and a calculation can end in one that is up to 0.1 eV per atom above the lowest, with another gap and another ranking of the magnetic orders. An order of the 5f electrons can distort a crystal far more here than it really does: in our tests it strained a cubic one by 3.5%. In our tests against measurement, r²SCAN bound trivalent americium too weakly, by about 0.8 eV for each Am atom, and tetravalent by 0.4. So it can make americium divalent where it really isn't.", "The ground state's moments on americium are the spins alone, without the orbital moments that spin–orbit coupling brings. In trivalent americium, the usual kind, the orbital moment cancels the spin, so americium may really have no moment.", "r²SCAN puts the filled 5f levels of americium too high and the empty ones too low, so the real gap may be much wider than r²SCAN's, as it was by 1.5 to 2 eV in our tests of three dioxides.", "The ground state's band edges weren't searched for again with spin–orbit coupling, so its gap with that may be too wide. The ground state's two gaps alone don't show whether spin–orbit coupling has inverted the bands.", "With spin–orbit coupling a gap in r²SCAN is usually too narrow, unless the bands are inverted, so it needn't be nearer the real one than the gap without.", "The ground state's values with spin–orbit coupling are our DFT code's without it, plus the changes that VASP finds in r²SCAN, since our DFT code can't add it with our PAW files that hold 4f electrons in the core.", "r²SCAN can choose the wrong magnetic order, or give one to a crystal that really has none."], "caution": "The crystal's structure or ground state is in some doubt; see the notes after the results.", "structure": {"cell": {"a": 9.194, "b": 5.365, "c": 9.201, "beta": 109.29}, "sites": [["Pr", "2a", 0, 0, 0], ["Pr", "4c", 0.2495, 0.4946, 0.251], ["Al", "4c", 0.1241, 0.9962, 0.3754], ["Al", "4c", 0.126, 0.4969, 0.8747], ["Am", "2b", 0, 0.5, 0.5], ["O", "2a", 0, 0.5478, 0], ["O", "2b", 0, 0.052, 0.5], ["O", "4c", 0.0107, 0.2449, 0.2367], ["O", "4c", 0.0139, 0.7423, 0.7329], ["O", "4c", 0.2352, 0.7449, 0.5137], ["O", "4c", 0.2383, 0.2502, 0.0148], ["O", "4c", 0.2465, 0.9452, 0.2483]], "relaxed_in": "r²SCAN", "starting_structure": "a guess, made by putting other elements into another crystal's structure, with its cell estimated from like compounds, by learned potentials and a fit to DFT's volumes"}, "values": {"refractive_index_at_long_wavelengths": 1.96, "electronic_permittivity": 3.83, "refractive_index_at_589_nm": 1.99, "refractive_index_at_589_nm_by_polarisation": {"nearly perpendicular to the ab plane": 1.96, "along b": 2.0, "at 3° from a": 2.03}, "birefringence_at_long_wavelengths": 0.041, "birefringence_at_589_nm": 0.073, "abbe_number": 27, "onset_of_direct_absorption_at_1_per_μm_eV": 3.18, "onset_above_band_gap_eV": 0.28, "onset_of_direct_absorption_at_10_per_μm_eV": 3.22, "direct_absorption_at_589_nm_per_μm": 0, "efficiency_of_an_ideal_solar_cell_0.5_μm_thick_by_direct_absorption_percent": 2.3}, "ground_state": {"method": "r²SCAN", "program": "our DFT code", "energy_above_hull_meV_per_atom": 5, "magnetic_order_without_4f_moments": "ferromagnetic", "kind_of_order_is_decided_in_this_method": false}, "notes_on_the_results": {"notes": ["Every transition is moved up by 2.63 eV, which makes the least direct gap 3.18 eV, as in HSE06. The band gap in HSE06 is 2.90 eV, and without phonons nothing is absorbed between the two. The calculated cell is nearly 4 copies of a smaller one, whose bands it folds together, so the least direct gap here may be an indirect gap of that smaller cell.", "The transition across r²SCAN's least direct gap, at a point near k = (0.61, 0, −0.57) in this cell's folded zone, is weak: its Kane energy 2|p|²/m is 0.03 eV, as a mean over polarisations. No transition at that point up to 3.0 eV higher has a mean Kane energy of 1 eV. But absorption is strong just above that gap, so the transition across the least direct gap doesn't describe the edge.", "The polarisations' onsets lie close together: their spread, from where one reaches 1 per μm to where all do, is 0.05 eV.", "Up to 10 eV, the mean ε₂, smoothed by 0.1 eV, has a peak of 1.3 at 3.4 eV.", "Sunlight (AM1.5G) offers 2.4 mA/cm² above the band gap of 2.90 eV, of which a film 500 nm thick on a mirror, with no reflection at its front, absorbs 1.0 by direct transitions. With only the radiative loss of a perfect absorber with that gap, a film's efficiency would be 2.3%. That is as uncertain as the absorption near the edge.", "The shift exceeds the gap that it corrects, so the strength of the absorption near the edge is uncertain. Where that absorption is strong, the index is uncertain too, even at long wavelengths. In a magnet one shift for all transitions is crude, and those within an ion's own shell, which colour many such crystals, are missing. With Am, spin–orbit coupling could lower the edge by anything from almost nothing to about 1.2 eV, and no value from this spectrum is corrected for that. If p, d or f levels of Am form a band edge, spin–orbit coupling mixes them, which can brighten a weak or forbidden transition, though not one that parity forbids. The 4f electrons of Pr are held in the core, so every transition from or to them is missing, and the real crystal can absorb light below these onsets. r²SCAN misplaces the f levels of Am, so the transitions from or to them are unreliable.", "The remaining notes are on the crystal's structure and ground state.", "The crystal's relaxation began in space group R32 with 20 atoms in the primitive cell, and didn't keep that symmetry.", "The magnetic order is undecided, since the lowest states are too close to rank with confidence."]}, "run_times": {"this_property": ["Our DFT code, HSE06 single point with band energies, 2 runs (20 atoms, 32 k-points, bands at 2 k-points, spin-polarised): 1.8 to 1.9 min each on 16 vCPUs (AMD EPYC).", "Our DFT code, PBEsol+U single point, 2 runs (20 atoms, 15 k-points, spin-polarised): 7 to 12 s each on 4 vCPUs (AMD EPYC).", "Our DFT code, PBEsol+U search for the lowest filling of the orbitals (20 atoms, 15 k-points, spin-polarised, light settings): 31 s on 4 vCPUs (AMD EPYC).", "Our DFT code, r²SCAN single point with independent-particle optics, 2 runs (20 atoms, 196 k-points, spin-polarised): 37 s (1 k-point for the optics, 52 empty bands) and 5.3 min (78 empty bands, k·p interpolation between the k-points) on 16 vCPUs (AMD EPYC).", "Together these used 2.6 vCPU-hours."]}}